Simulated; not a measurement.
{"material": "amorphous Ti₃₃Bi₃₁Ta₂₄La₁₂ oxide", "nominal_atomic_percent": {"Bi": 10.67, "La": 4.13, "O": 65.58, "Ta": 8.26, "Ti": 11.36}, "how_its_cells_were_made": "The learned potential PET-MAD-S 1.6 cooled 6 melts of about 98 atoms (starting temperature 4100 to 4400 K) at 89 to 98 K/ps, with its pressure corrected to DFT's, to 45% of their starting temperature, and then to 300 K in a few ps. VASP, in r²SCAN+rVV10 without spin, then relaxed each glass's atoms and volume at 0 K. Springs kept the hot anions from pairing. So fast a quench leaves more disorder than a real glass has, and the composition may really crystallise or unmix.", "cell": "Number 1 of 6. One cell's values scatter about the glass's.", "atoms_in_the_cell": {"Bi": 10, "La": 4, "O": 63, "Ta": 8, "Ti": 11}, "structure": {"method": "A learned potential's quench, last relaxed in r²SCAN+rVV10 by our DFT code.", "cubic_cell_side_angstrom": 10.978, "positions_angstrom": {"Bi": [[5.03, 1.61, 6.96], [3.51, 4.73, 4.37], [8.69, 1.21, 2.27], [5.94, 4.1, 0.94], [5.3, 5.24, 7.72], [8.99, 1.15, 6.04], [2.79, 5.62, 0.54], [9.45, 4.75, 1.79], [0.96, 2.06, 0.88], [2.55, 0.77, 4.37]], "La": [[6.96, 4.09, 4.53], [10.04, 9.02, 8.02], [2.81, 9.81, 9.37], [6.85, 10.86, 10.05]], "O": [[0.85, 6.69, 1.88], [9.11, 3.02, 5.04], [0.08, 4.9, 4.24], [0.58, 8.82, 10.92], [4.87, 0.49, 8.8], [4.73, 9.81, 0.12], [0.06, 2.02, 6.49], [10.18, 3.49, 0.29], [5.04, 8.21, 9.06], [7.78, 6.24, 4.17], [7.29, 4.85, 6.86], [6.95, 8.46, 10.82], [5.03, 3.27, 8.68], [3.47, 9.0, 7.29], [7.13, 6.29, 9.03], [7.8, 5.55, 0.6], [8.98, 7.99, 1.09], [1.75, 5.67, 9.68], [0.01, 2.03, 9.37], [1.86, 2.76, 4.57], [1.82, 6.95, 4.59], [10.56, 0.46, 1.06], [0.85, 9.3, 5.59], [5.08, 4.15, 2.87], [2.85, 1.33, 2.28], [7.28, 1.04, 4.32], [4.61, 1.28, 4.6], [0.78, 9.2, 2.81], [3.61, 8.87, 4.83], [3.53, 3.57, 0.03], [1.0, 7.58, 7.62], [5.8, 7.9, 1.85], [4.88, 6.41, 4.31], [3.01, 7.79, 10.88], [2.92, 1.24, 6.86], [4.73, 10.26, 2.93], [1.86, 3.64, 7.81], [3.26, 7.73, 2.38], [9.25, 9.95, 10.14], [7.31, 9.45, 8.09], [6.74, 8.93, 3.93], [4.92, 5.98, 0.12], [8.59, 4.07, 9.1], [10.75, 2.75, 2.71], [9.51, 6.95, 9.35], [5.74, 10.45, 6.15], [2.46, 10.22, 0.94], [8.33, 1.37, 8.44], [2.5, 1.37, 9.64], [4.83, 4.04, 5.88], [7.11, 10.59, 1.5], [6.33, 7.67, 6.28], [2.86, 6.12, 6.76], [9.9, 7.68, 4.15], [8.07, 1.76, 0.12], [5.01, 1.41, 0.4], [10.43, 0.58, 4.37], [8.89, 7.17, 6.74], [9.17, 9.85, 2.66], [8.99, 9.52, 5.54], [10.53, 5.17, 7.51], [0.85, 10.76, 8.12], [7.82, 3.53, 2.37]], "Ta": [[1.4, 5.45, 7.9], [10.47, 9.66, 4.17], [7.96, 7.77, 5.17], [9.18, 2.45, 9.72], [2.26, 8.08, 6.17], [8.69, 5.65, 7.98], [1.29, 1.64, 7.88], [4.69, 8.06, 3.51]], "Ti": [[5.88, 10.89, 4.39], [4.07, 0.11, 1.43], [8.08, 7.03, 10.52], [0.37, 6.63, 3.62], [5.0, 7.95, 10.88], [5.76, 8.96, 7.44], [1.84, 8.55, 1.38], [4.09, 2.22, 9.96], [0.02, 3.1, 4.5], [7.44, 8.89, 1.87], [10.09, 9.58, 0.66]]}}, "density": {"method": "The volume that VASP's r²SCAN+rVV10 gave after the learned potential's quench.", "known_error": "It was 4% from the measured density (root mean square) in 45 oxide glasses and dense films.", "g_per_cm3": 7.06}, "thermal_conductivity": {"method": "Calculated by the harmonic theory of Allen and Feldman, in r²SCAN+rVV10 without spin, by our plane-wave PAW DFT code. That relaxed the cell's atoms again at its volume, to 0.003 eV/Å, and found its force constants by perturbation theory, at 500 eV and Γ. They were interpolated to 4×4×4 wavevectors, with the long-ranged forces of the Born charges. A mode's diffusivity sums its couplings to the others by the heat flux, and we gave that sum's delta function a Gaussian's standard deviation of 1 meV, which is four spacings of the lower half of the modes. The modes have Bose–Einstein statistics, and the structure is frozen at every temperature. Anharmonicity, the long free paths of sound waves, any electrons' heat and a film's interfaces are left out.", "known_error": "It usually reads low, and it failed its check on films. For about 55 bulk oxide glasses at room temperature, it gave a median 0.8 of the measured value, and 0.65 to 1.1 for eight in ten. About a quarter of those were measured as diffusivities, which we multiplied by our own heat capacities. For 19 oxide and nitride films the median was 0.8 too, but that range was 0.5 to 1.6, and it predicted the changes between one laboratory's films no better than assuming none. In–Zn and In–Ga–Zn oxides read 0.45 to 0.75, and no oxide of Hf or Zr could be checked. Other temperatures are nearly unchecked, and the cold values can be much lower still, as Si₃N₄'s was at 100 K.", "at_300_k_w_per_m_k": 0.726, "along_x_y_and_z_at_300_k_w_per_m_k": [0.719, 0.682, 0.778], "by_temperature_w_per_m_k": {"100 K": 0.347, "150 K": 0.49, "200 K": 0.596, "250 K": 0.672, "300 K": 0.726, "400 K": 0.795, "500 K": 0.833, "600 K": 0.856}}, "dielectric_response": {"method": "Perturbation theory in r²SCAN+rVV10 by our DFT code, on a shifted 2×2×2 mesh, with the ions' part from the harmonic modes at Γ. One soft mode can dominate that part in a cell.", "known_error": "These weren't themselves checked against measurements. In 356 oxide cells both constants were a median 2% above those of a method in VASP, whose static constant erred by about 25% against measured oxides. That one was 1.6 to 1.8 times too high for five of nine films with much La or Zr, and only 0.4 to 0.6 of the four highest measured constants, those of Nb₂O₅, SrTa₂O₆, LaLuO₃ and a bismuth borate.", "electronic_dielectric_constant": 5.15, "static_dielectric_constant": 37.6, "mean_born_charges_e": {"Bi": 4.39, "La": 4.51, "O": -2.68, "Ta": 6.47, "Ti": 4.99}}, "run_times": ["r²SCAN+rVV10 relaxation, perturbation theory with a field and Allen–Feldman sums in our DFT code (96 atoms): 642 s on 16 vCPUs (AMD EPYC)."]}